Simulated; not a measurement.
{"material": "amorphous Mg₂Nb₂O₇ on 4H-SiC", "family": "amorphous insulators on GaN and silicon carbide", "design": {"channel": "4H-SiC", "host": "Mg", "guest": "Nb", "share": 0.5, "nitrogen": 0}, "what": "one periodic stack of amorphous Mg₂Nb₂O₇ and 4H-SiC(0001), with two interfaces", "formula": "Mg18Nb18C120H24O75Si120", "method": "Quenched from the melt with the learned potential PET-MAD, and partly relaxed in r²SCAN with the channel's inner planes held. The barriers use this stack's line-up, HSE06 edges for the channel, and dielectric-dependent PBE0 edges for the vibrating glass. The channel is two mirrored halves, whose backs are capped with hydrogen and face each other across a gap.", "check_against_measurements": {"summary": "Barriers for holes were compared with 18 photoemission values from three groups, mostly of simple oxides on GaN. A change of insulator within one group's values was 0.63 eV off, against 1.03 eV for predicting no change, but among the metal oxides alone it was hardly better than predicting no change. Barriers for electrons failed the same check (1.6 eV off, no better than no change), and oxynitrides, the interface's own dipole and the other properties are unchecked.", "properties": {"barrier for holes": {"bar": "missed, with an error in a change of 0.63 eV, where 0.5 was allowed and predicting no change gives 1.03", "least_change_taken_as_resolved": "0.65 eV"}}, "failed": {"barrier for electrons": "an error in a change of 1.63 eV, against a bar of 0.50 and 1.60 for predicting no change"}}, "known_limit": "Against 12 measured cases on GaN and SiC, ten of this method's conduction edges were within about 0.8 eV, as often high as low. MgO's was about 3 eV too low, and that of an oxide of Al and Ti 1.5 eV too high. So a change in the barrier for electrons between insulators was no better than predicting none.", "caveats": ["By our own rule, a cell is partly crystallised if its cations' strongest Bragg peak is over half a perfect crystal's. Glassy ones have 0.15 to 0.4 of it, and some lie between.", "The hybrid's gaps of these glasses can miss those of real films by about 2 eV either way. Silica's is 9.9 eV against a measured 8.9 (Afanas'ev and Stesmans, 2000), and MgO's barriers on GaN are 2.3 eV for holes and 0.1 for electrons, against a measured 1.2 and 2.8 (Supardan and colleagues, 2019)."], "quench_ps": 13.8, "partly_crystallised": false, "strongest_bragg_peak_of_the_cations": 0.265, "barriers_ev": {"electrons": 0.207, "holes": 2.336}, "r2scan_gap_at_one_k_point_ev": 1.735, "largest_force_left_ev_angstrom": 0.066, "structure_from_learned_potential": {"lattice_angstrom": [[9.228, 5.328, 0.0], [-9.228, 5.328, 0.0], [0.0, 0.0, 45.978]], "sites_fractional": [["Si", 0.9989, 0.5077, 0.5956], ["Si", 0.166, 0.838, 0.5965], ["Si", 0.9979, 0.0056, 0.5967], ["Si", 0.1682, 0.3399, 0.5954], ["Si", 0.3372, 0.6735, 0.5972], ["Si", 0.333, 0.1698, 0.596], ["Si", 0.4965, 0.5006, 0.5948], ["Si", 0.6674, 0.8333, 0.5946], ["Si", 0.5036, 0.0, 0.5977], ["Si", 0.6658, 0.3352, 0.5946], ["Si", 0.8322, 0.6705, 0.595], ["Si", 0.8327, 0.1693, 0.5966], ["C", 0.1685, 0.6721, 0.5829], ["C", 0.3353, 0.0026, 0.5838], ["C", 0.166, 0.1704, 0.5827], ["C", 0.333, 0.5048, 0.5822], ["C", 0.5009, 0.8356, 0.5822], ["C", 0.498, 0.3345, 0.5818], ["C", 0.6649, 0.6653, 0.5815], ["C", 0.8336, 0.0036, 0.5821], ["C", 0.6663, 0.1678, 0.5825], ["C", 0.8328, 0.5039, 0.5818], ["C", 0.9997, 0.8385, 0.5827], ["C", 0.9999, 0.3385, 0.5831], ["Si", 0.1673, 0.6679, 0.5416], ["Si", 0.3339, 0.0003, 0.5419], ["Si", 0.1663, 0.1671, 0.5414], ["Si", 0.3332, 0.5011, 0.5411], ["Si", 0.4998, 0.8338, 0.5414], ["Si", 0.4993, 0.3332, 0.5409], ["Si", 0.6662, 0.6661, 0.5408], ["Si", 0.8335, 0.0008, 0.5413], ["Si", 0.6664, 0.1661, 0.5414], ["Si", 0.8334, 0.5007, 0.5409], ["Si", 1.0, 0.8344, 0.5414], ["Si", 0.9998, 0.3342, 0.5415], ["C", 0.1667, 0.5, 0.5277], ["C", 0.3333, 0.8333, 0.5277], ["C", 0.1667, 1.0, 0.5277], ["C", 0.3333, 0.3333, 0.5277], ["C", 0.5, 0.6667, 0.5277], ["C", 0.5, 0.1667, 0.5277], ["C", 0.6667, 0.5, 0.5277], ["C", 0.8333, 0.8333, 0.5277], ["C", 0.6667, 1.0, 0.5277], ["C", 0.8333, 0.3333, 0.5277], ["C", 0.0, 0.6667, 0.5277], ["C", 0.0, 0.1667, 0.5277], ["Si", 0.1667, 0.5, 0.4865], ["Si", 0.3333, 0.8333, 0.4865], ["Si", 0.1667, 1.0, 0.4865], ["Si", 0.3333, 0.3333, 0.4865], ["Si", 0.5, 0.6667, 0.4865], ["Si", 0.5, 0.1667, 0.4865], ["Si", 0.6667, 0.5, 0.4865], ["Si", 0.8333, 0.8333, 0.4865], ["Si", 0.6667, 1.0, 0.4865], ["Si", 0.8333, 0.3333, 0.4865], ["Si", 0.0, 0.6667, 0.4865], ["Si", 0.0, 0.1667, 0.4865], ["C", 0.1667, 0.6667, 0.4728], ["C", 0.3333, 0.0, 0.4728], ["C", 0.1667, 0.1667, 0.4728], ["C", 0.3333, 0.5, 0.4728], ["C", 0.5, 0.8333, 0.4728], ["C", 0.5, 0.3333, 0.4728], ["C", 0.6667, 0.6667, 0.4728], ["C", 0.8333, 0.0, 0.4728], ["C", 0.6667, 0.1667, 0.4728], ["C", 0.8333, 0.5, 0.4728], ["C", 0.0, 0.8333, 0.4728], ["C", 0.0, 0.3333, 0.4728], ["Si", 0.1667, 0.6667, 0.4317], ["Si", 0.3333, 0.0, 0.4317], ["Si", 0.1667, 0.1667, 0.4317], ["Si", 0.3333, 0.5, 0.4317], ["Si", 0.5, 0.8333, 0.4317], ["Si", 0.5, 0.3333, 0.4317], ["Si", 0.6667, 0.6667, 0.4317], ["Si", 0.8333, 0.0, 0.4317], ["Si", 0.6667, 0.1667, 0.4317], ["Si", 0.8333, 0.5, 0.4317], ["Si", 0.0, 0.8333, 0.4317], ["Si", 0.0, 0.3333, 0.4317], ["C", 1.0, 0.5, 0.4182], ["C", 0.1667, 0.8333, 0.4182], ["C", 0.0, 0.0, 0.4182], ["C", 0.1667, 0.3333, 0.4182], ["C", 0.3333, 0.6667, 0.4182], ["C", 0.3333, 0.1667, 0.4182], ["C", 0.5, 0.5, 0.4182], ["C", 0.6667, 0.8333, 0.4182], ["C", 0.5, 1.0, 0.4182], ["C", 0.6667, 0.3333, 0.4182], ["C", 0.8333, 0.6667, 0.4182], ["C", 0.8333, 0.1667, 0.4182], ["Si", 1.0, 0.5, 0.377], ["Si", 0.1667, 0.8333, 0.377], ["Si", 0.0, 0.0, 0.377], ["Si", 0.1667, 0.3333, 0.377], ["Si", 0.3333, 0.6667, 0.377], ["Si", 0.3333, 0.1667, 0.377], ["Si", 0.5, 0.5, 0.377], ["Si", 0.6667, 0.8333, 0.377], ["Si", 0.5, 1.0, 0.377], ["Si", 0.6667, 0.3333, 0.377], ["Si", 0.8333, 0.6667, 0.377], ["Si", 0.8333, 0.1667, 0.377], ["C", 0.1667, 0.6667, 0.3633], ["C", 0.3333, 0.0, 0.3633], ["C", 0.1667, 0.1667, 0.3633], ["C", 0.3333, 0.5, 0.3633], ["C", 0.5, 0.8333, 0.3633], ["C", 0.5, 0.3333, 0.3633], ["C", 0.6667, 0.6667, 0.3633], ["C", 0.8333, 0.0, 0.3633], ["C", 0.6667, 0.1667, 0.3633], ["C", 0.8333, 0.5, 0.3633], ["C", 0.0, 0.8333, 0.3633], ["C", 0.0, 0.3333, 0.3633], ["H", 0.1667, 0.6667, 0.34], ["H", 0.3333, 0.0, 0.34], ["H", 0.1667, 0.1667, 0.34], ["H", 0.3333, 0.5, 0.34], ["H", 0.5, 0.8333, 0.34], ["H", 0.5, 0.3333, 0.34], ["H", 0.6667, 0.6667, 0.34], ["H", 0.8333, 0.0, 0.34], ["H", 0.6667, 0.1667, 0.34], ["H", 0.8333, 0.5, 0.34], ["H", 0.0, 0.8333, 0.34], ["H", 0.0, 0.3333, 0.34], ["Si", 0.9982, 0.4966, 0.9999], ["Si", 0.1648, 0.8316, 0.9997], ["Si", 0.0007, 0.9993, 0.9979], ["Si", 0.1712, 0.3357, 0.9999], ["Si", 0.3326, 0.67, 0.9998], ["Si", 0.3353, 0.1686, 0.9994], ["Si", 0.5014, 0.5013, 0.0008], ["Si", 0.6672, 0.835, 0.0003], ["Si", 0.5006, 0.0003, 0.0009], ["Si", 0.6687, 0.3334, 0.9997], ["Si", 0.8349, 0.669, 0.9996], ["Si", 0.8322, 0.1649, 0.0004], ["C", 0.164, 0.6652, 0.0135], ["C", 0.3328, 1.0, 0.0132], ["C", 0.1672, 0.1663, 0.0128], ["C", 0.3352, 0.5035, 0.0137], ["C", 0.5006, 0.8343, 0.014], ["C", 0.5016, 0.3335, 0.0136], ["C", 0.6675, 0.6684, 0.0136], ["C", 0.8355, 0.0001, 0.0134], ["C", 0.6668, 0.1672, 0.0141], ["C", 0.8335, 0.5004, 0.0134], ["C", 0.0009, 0.8347, 0.0134], ["C", 0.0012, 0.3317, 0.0133], ["Si", 0.1658, 0.6663, 0.0546], ["Si", 0.333, 0.0001, 0.0545], ["Si", 0.1664, 0.1662, 0.0542], ["Si", 0.3337, 0.5008, 0.0547], ["Si", 0.5001, 0.8333, 0.0549], ["Si", 0.5003, 0.3331, 0.0547], ["Si", 0.6668, 0.6671, 0.0547], ["Si", 0.8341, 0.0, 0.0545], ["Si", 0.6666, 0.1669, 0.0549], ["Si", 0.8334, 0.5002, 0.0545], ["Si", 0.0002, 0.8338, 0.0544], ["Si", 0.0003, 0.3329, 0.0546], ["C", 0.1667, 0.5, 0.0683], ["C", 0.3333, 0.8333, 0.0683], ["C", 0.1667, 1.0, 0.0683], ["C", 0.3333, 0.3333, 0.0683], ["C", 0.5, 0.6667, 0.0683], ["C", 0.5, 0.1667, 0.0683], ["C", 0.6667, 0.5, 0.0683], ["C", 0.8333, 0.8333, 0.0683], ["C", 0.6667, 1.0, 0.0683], ["C", 0.8333, 0.3333, 0.0683], ["C", 0.0, 0.6667, 0.0683], ["C", 0.0, 0.1667, 0.0683], ["Si", 0.1667, 0.5, 0.1095], ["Si", 0.3333, 0.8333, 0.1095], ["Si", 0.1667, 1.0, 0.1095], ["Si", 0.3333, 0.3333, 0.1095], ["Si", 0.5, 0.6667, 0.1095], ["Si", 0.5, 0.1667, 0.1095], ["Si", 0.6667, 0.5, 0.1095], ["Si", 0.8333, 0.8333, 0.1095], ["Si", 0.6667, 1.0, 0.1095], ["Si", 0.8333, 0.3333, 0.1095], ["Si", 0.0, 0.6667, 0.1095], ["Si", 0.0, 0.1667, 0.1095], ["C", 0.1667, 0.6667, 0.1232], ["C", 0.3333, 0.0, 0.1232], ["C", 0.1667, 0.1667, 0.1232], ["C", 0.3333, 0.5, 0.1232], ["C", 0.5, 0.8333, 0.1232], ["C", 0.5, 0.3333, 0.1232], ["C", 0.6667, 0.6667, 0.1232], ["C", 0.8333, 0.0, 0.1232], ["C", 0.6667, 0.1667, 0.1232], ["C", 0.8333, 0.5, 0.1232], ["C", 0.0, 0.8333, 0.1232], ["C", 0.0, 0.3333, 0.1232], ["Si", 0.1667, 0.6667, 0.1643], ["Si", 0.3333, 0.0, 0.1643], ["Si", 0.1667, 0.1667, 0.1643], ["Si", 0.3333, 0.5, 0.1643], ["Si", 0.5, 0.8333, 0.1643], ["Si", 0.5, 0.3333, 0.1643], ["Si", 0.6667, 0.6667, 0.1643], ["Si", 0.8333, 0.0, 0.1643], ["Si", 0.6667, 0.1667, 0.1643], ["Si", 0.8333, 0.5, 0.1643], ["Si", 0.0, 0.8333, 0.1643], ["Si", 0.0, 0.3333, 0.1643], ["C", 1.0, 0.5, 0.1779], ["C", 0.1667, 0.8333, 0.1779], ["C", 0.0, 0.0, 0.1779], ["C", 0.1667, 0.3333, 0.1779], ["C", 0.3333, 0.6667, 0.1779], ["C", 0.3333, 0.1667, 0.1779], ["C", 0.5, 0.5, 0.1779], ["C", 0.6667, 0.8333, 0.1779], ["C", 0.5, 1.0, 0.1779], ["C", 0.6667, 0.3333, 0.1779], ["C", 0.8333, 0.6667, 0.1779], ["C", 0.8333, 0.1667, 0.1779], ["Si", 1.0, 0.5, 0.219], ["Si", 0.1667, 0.8333, 0.219], ["Si", 0.0, 0.0, 0.219], ["Si", 0.1667, 0.3333, 0.219], ["Si", 0.3333, 0.6667, 0.219], ["Si", 0.3333, 0.1667, 0.219], ["Si", 0.5, 0.5, 0.219], ["Si", 0.6667, 0.8333, 0.219], ["Si", 0.5, 1.0, 0.219], ["Si", 0.6667, 0.3333, 0.219], ["Si", 0.8333, 0.6667, 0.219], ["Si", 0.8333, 0.1667, 0.219], ["C", 0.1667, 0.6667, 0.2328], ["C", 0.3333, 0.0, 0.2328], ["C", 0.1667, 0.1667, 0.2328], ["C", 0.3333, 0.5, 0.2328], ["C", 0.5, 0.8333, 0.2328], ["C", 0.5, 0.3333, 0.2328], ["C", 0.6667, 0.6667, 0.2328], ["C", 0.8333, 0.0, 0.2328], ["C", 0.6667, 0.1667, 0.2328], ["C", 0.8333, 0.5, 0.2328], ["C", 0.0, 0.8333, 0.2328], ["C", 0.0, 0.3333, 0.2328], ["H", 0.1667, 0.6667, 0.256], ["H", 0.3333, 0.0, 0.256], ["H", 0.1667, 0.1667, 0.256], ["H", 0.3333, 0.5, 0.256], ["H", 0.5, 0.8333, 0.256], ["H", 0.5, 0.3333, 0.256], ["H", 0.6667, 0.6667, 0.256], ["H", 0.8333, 0.0, 0.256], ["H", 0.6667, 0.1667, 0.256], ["H", 0.8333, 0.5, 0.256], ["H", 0.0, 0.8333, 0.256], ["H", 0.0, 0.3333, 0.256], ["O", 0.6893, 0.2588, 0.6889], ["O", 0.504, 0.9999, 0.965], ["Mg", 0.6612, 0.4917, 0.6504], ["Nb", 0.8899, 0.3737, 0.8034], ["Mg", 0.658, 0.4129, 0.7105], ["O", 0.9994, 0.5545, 0.7856], ["Nb", 0.001, 0.1132, 0.902], ["O", 0.0007, 0.9889, 0.9622], ["Nb", 0.1078, 0.3367, 0.8393], ["Mg", 0.8314, 0.8247, 0.9377], ["Mg", 0.3702, 0.6615, 0.8839], ["Nb", 0.9891, 0.6672, 0.662], ["O", 0.9786, 0.2803, 0.9159], ["O", 0.816, 0.5583, 0.681], ["O", 0.7131, 0.3475, 0.8058], ["O", 0.5483, 0.4518, 0.7397], ["O", 0.7817, 0.1306, 0.7309], ["Mg", 0.7657, 0.942, 0.7253], ["O", 0.2747, 0.7709, 0.8033], ["O", 0.9812, 0.0606, 0.7414], ["O", 0.995, 0.1596, 0.8639], ["O", 0.5033, 0.4932, 0.9652], ["O", 0.8009, 0.989, 0.9164], ["O", 0.3772, 0.5919, 0.7662], ["Nb", 0.258, 0.8633, 0.8394], ["O", 0.1736, 0.3514, 0.6318], ["O", 0.3197, 0.014, 0.6838], ["O", 0.2345, 0.4718, 0.8616], ["O", 0.9947, 0.0146, 0.6329], ["O", 0.9471, 0.3943, 0.8433], ["O", 0.6731, 0.8494, 0.9645], ["O", 0.6742, 0.3334, 0.9635], ["O", 0.5319, 0.639, 0.8652], ["O", 0.6647, 0.3372, 0.6298], ["Mg", 0.1722, 0.0081, 0.9393], ["O", 0.671, 0.1602, 0.9206], ["O", 0.303, 0.4983, 0.6827], ["Mg", 0.8235, 0.8507, 0.6567], ["O", 0.9827, 0.473, 0.9645], ["O", 0.8348, 0.1733, 0.6321], ["O", 0.829, 0.6719, 0.9645], ["O", 0.0579, 0.3732, 0.7393], ["O", 0.7406, 0.5453, 0.8591], ["O", 0.4882, 0.4879, 0.6309], ["Mg", 0.9715, 0.6284, 0.7482], ["O", 0.5201, 0.9963, 0.6332], ["Nb", 0.344, 0.3723, 0.9364], ["Nb", 0.8516, 0.2962, 0.7111], ["O", 0.167, 0.8337, 0.9638], ["O", 0.198, 0.3489, 0.9647], ["Nb", 0.7823, 0.7754, 0.7856], ["O", 0.3732, 0.5124, 0.9118], ["O", 0.3398, 0.1741, 0.9634], ["O", 0.3665, 0.8239, 0.8618], ["O", 0.8352, 0.4395, 0.7325], ["O", 0.443, 0.3163, 0.7988], ["O", 0.325, 0.9825, 0.9201], ["Mg", 0.6669, 0.1802, 0.6504], ["O", 0.0621, 0.7314, 0.8513], ["O", 0.7037, 0.8826, 0.685], ["Nb", 0.0478, 0.2224, 0.7617], ["O", 0.1544, 0.8441, 0.6327], ["Nb", 0.3447, 0.3717, 0.6635], ["Mg", 0.6245, 0.4495, 0.8234], ["O", 0.1476, 0.4415, 0.8019], ["Nb", 0.2217, 0.6183, 0.7784], ["Mg", 0.176, 0.5293, 0.7115], ["Nb", 0.1928, 0.0161, 0.6617], ["Mg", 0.9245, 0.5452, 0.8712], ["Nb", 0.2937, 0.801, 0.9343], ["O", 0.0046, 0.5316, 0.6315], ["O", 0.324, 0.1712, 0.632], ["Mg", 0.1664, 0.5214, 0.6526], ["O", 0.0001, 0.3393, 0.6823], ["O", 0.1941, 0.0125, 0.8528], ["Mg", 0.5382, 0.8363, 0.6551], ["O", 0.815, 0.1592, 0.965], ["O", 0.7048, 0.8617, 0.7642], ["O", 0.6708, 0.8204, 0.6292], ["O", 0.1823, 0.1884, 0.6762], ["O", 0.4862, 0.8379, 0.9167], ["O", 0.1769, 0.6649, 0.7422], ["O", 0.5061, 0.3915, 0.6811], ["Nb", 0.3353, 0.1855, 0.8321], ["O", 0.5079, 0.3589, 0.9175], ["O", 0.1189, 0.6364, 0.6825], ["Nb", 0.4458, 0.4493, 0.7702], ["Nb", 0.5888, 0.5296, 0.8837], ["O", 0.0076, 0.8493, 0.6762], ["Mg", 0.4949, 0.1714, 0.9362], ["Nb", 0.8619, 0.3365, 0.9352], ["O", 0.6151, 0.5881, 0.7958], ["Nb", 0.6454, 0.9823, 0.9366], ["O", 0.3257, 0.6868, 0.9648], ["O", 0.3943, 0.0538, 0.8203], ["O", 0.8434, 0.4617, 0.9107], ["O", 0.4635, 0.3303, 0.8565], ["O", 0.8914, 0.7423, 0.7594], ["O", 0.1941, 0.1929, 0.9162], ["Mg", 0.6861, 0.5055, 0.9424], ["O", 0.8826, 0.8626, 0.8194], ["O", 0.703, 0.6513, 0.9131], ["O", 0.1916, 0.6679, 0.9078], ["O", 0.9858, 0.9272, 0.8999], ["Mg", 0.9815, 0.8695, 0.8558], ["O", 0.3436, 0.6779, 0.6328], ["O", 0.2484, 0.2949, 0.7615], ["Mg", 0.0019, 0.193, 0.6548], ["O", 0.1815, 0.2246, 0.8214], ["O", 0.8289, 0.6709, 0.6312], ["O", 0.9053, 0.2086, 0.792]]}, "structure_after_r2scan": {"lattice_angstrom": [[9.228, 5.328, 0.0], [-9.228, 5.328, 0.0], [0.0, 0.0, 45.978]], "sites_fractional": [["Si", 0.9992, 0.5056, 0.5956], ["Si", 0.1658, 0.8356, 0.5964], ["Si", 0.9979, 0.0029, 0.5965], ["Si", 0.1689, 0.3377, 0.5952], ["Si", 0.337, 0.6716, 0.5972], ["Si", 0.333, 0.1682, 0.5961], ["Si", 0.497, 0.4992, 0.5948], ["Si", 0.6672, 0.8318, 0.5946], ["Si", 0.5036, 0.9987, 0.5977], ["Si", 0.666, 0.333, 0.595], ["Si", 0.8324, 0.6686, 0.5951], ["Si", 0.833, 0.1673, 0.5964], ["C", 0.1684, 0.6703, 0.5829], ["C", 0.3351, 0.0011, 0.584], ["C", 0.1663, 0.1685, 0.5827], ["C", 0.3335, 0.5033, 0.5822], ["C", 0.5009, 0.8342, 0.5822], ["C", 0.4986, 0.333, 0.582], ["C", 0.6653, 0.6643, 0.5816], ["C", 0.8335, 0.0016, 0.582], ["C", 0.6666, 0.1666, 0.5825], ["C", 0.8327, 0.5019, 0.582], ["C", 0.9998, 0.8363, 0.5828], ["C", 0.0005, 0.3369, 0.5831], ["Si", 0.1673, 0.6676, 0.5416], ["Si", 0.3339, 0.0, 0.5419], ["Si", 0.1663, 0.1667, 0.5414], ["Si", 0.3334, 0.5009, 0.5412], ["Si", 0.4998, 0.8335, 0.5414], ["Si", 0.4994, 0.3329, 0.5411], ["Si", 0.6662, 0.6657, 0.5409], ["Si", 0.8334, 0.0004, 0.5413], ["Si", 0.6664, 0.166, 0.5415], ["Si", 0.8333, 0.5003, 0.5411], ["Si", 0.9998, 0.8339, 0.5414], ["Si", 0.9999, 0.334, 0.5415], ["C", 0.1667, 0.5, 0.5277], ["C", 0.3333, 0.8333, 0.5277], ["C", 0.1667, 1.0, 0.5277], ["C", 0.3333, 0.3333, 0.5277], ["C", 0.5, 0.6667, 0.5277], ["C", 0.5, 0.1667, 0.5277], ["C", 0.6667, 0.5, 0.5277], ["C", 0.8333, 0.8333, 0.5277], ["C", 0.6667, 1.0, 0.5277], ["C", 0.8333, 0.3333, 0.5277], ["C", 0.0, 0.6667, 0.5277], ["C", 0.0, 0.1667, 0.5277], ["Si", 0.1667, 0.5, 0.4865], ["Si", 0.3333, 0.8333, 0.4865], ["Si", 0.1667, 1.0, 0.4865], ["Si", 0.3333, 0.3333, 0.4865], ["Si", 0.5, 0.6667, 0.4865], ["Si", 0.5, 0.1667, 0.4865], ["Si", 0.6667, 0.5, 0.4865], ["Si", 0.8333, 0.8333, 0.4865], ["Si", 0.6667, 1.0, 0.4865], ["Si", 0.8333, 0.3333, 0.4865], ["Si", 0.0, 0.6667, 0.4865], ["Si", 0.0, 0.1667, 0.4865], ["C", 0.1667, 0.6667, 0.4728], ["C", 0.3333, 0.0, 0.4728], ["C", 0.1667, 0.1667, 0.4728], ["C", 0.3333, 0.5, 0.4728], ["C", 0.5, 0.8333, 0.4728], ["C", 0.5, 0.3333, 0.4728], ["C", 0.6667, 0.6667, 0.4728], ["C", 0.8333, 0.0, 0.4728], ["C", 0.6667, 0.1667, 0.4728], ["C", 0.8333, 0.5, 0.4728], ["C", 0.0, 0.8333, 0.4728], ["C", 0.0, 0.3333, 0.4728], ["Si", 0.1667, 0.6667, 0.4317], ["Si", 0.3333, 0.0, 0.4317], ["Si", 0.1667, 0.1667, 0.4317], ["Si", 0.3333, 0.5, 0.4317], ["Si", 0.5, 0.8333, 0.4317], ["Si", 0.5, 0.3333, 0.4317], ["Si", 0.6667, 0.6667, 0.4317], ["Si", 0.8333, 0.0, 0.4317], ["Si", 0.6667, 0.1667, 0.4317], ["Si", 0.8333, 0.5, 0.4317], ["Si", 0.0, 0.8333, 0.4317], ["Si", 0.0, 0.3333, 0.4317], ["C", 1.0, 0.5, 0.4182], ["C", 0.1667, 0.8333, 0.4182], ["C", 0.0, 0.0, 0.4182], ["C", 0.1667, 0.3333, 0.4182], ["C", 0.3333, 0.6667, 0.4182], ["C", 0.3333, 0.1667, 0.4182], ["C", 0.5, 0.5, 0.4182], ["C", 0.6667, 0.8333, 0.4182], ["C", 0.5, 1.0, 0.4182], ["C", 0.6667, 0.3333, 0.4182], ["C", 0.8333, 0.6667, 0.4182], ["C", 0.8333, 0.1667, 0.4182], ["Si", 1.0, 0.5, 0.377], ["Si", 0.1667, 0.8333, 0.377], ["Si", 0.0, 0.0, 0.377], ["Si", 0.1667, 0.3333, 0.377], ["Si", 0.3333, 0.6667, 0.377], ["Si", 0.3333, 0.1667, 0.377], ["Si", 0.5, 0.5, 0.377], ["Si", 0.6667, 0.8333, 0.377], ["Si", 0.5, 1.0, 0.377], ["Si", 0.6667, 0.3333, 0.377], ["Si", 0.8333, 0.6667, 0.377], ["Si", 0.8333, 0.1667, 0.377], ["C", 0.1667, 0.6667, 0.3633], ["C", 0.3333, 0.0, 0.3633], ["C", 0.1667, 0.1667, 0.3633], ["C", 0.3333, 0.5, 0.3633], ["C", 0.5, 0.8333, 0.3633], ["C", 0.5, 0.3333, 0.3633], ["C", 0.6667, 0.6667, 0.3633], ["C", 0.8333, 0.0, 0.3633], ["C", 0.6667, 0.1667, 0.3633], ["C", 0.8333, 0.5, 0.3633], ["C", 0.0, 0.8333, 0.3633], ["C", 0.0, 0.3333, 0.3633], ["H", 0.1667, 0.6667, 0.34], ["H", 0.3333, 0.0, 0.34], ["H", 0.1667, 0.1667, 0.34], ["H", 0.3333, 0.5, 0.34], ["H", 0.5, 0.8333, 0.34], ["H", 0.5, 0.3333, 0.34], ["H", 0.6667, 0.6667, 0.34], ["H", 0.8333, 0.0, 0.34], ["H", 0.6667, 0.1667, 0.34], ["H", 0.8333, 0.5, 0.34], ["H", 0.0, 0.8333, 0.34], ["H", 0.0, 0.3333, 0.34], ["Si", 0.9964, 0.4937, 0.0], ["Si", 0.1639, 0.8298, 0.9998], ["Si", 0.9998, 0.9974, 0.9981], ["Si", 0.1701, 0.3332, 0.0003], ["Si", 0.3302, 0.6675, 0.9995], ["Si", 0.3343, 0.1662, 0.9995], ["Si", 0.5009, 0.4991, 0.0013], ["Si", 0.666, 0.832, 0.0006], ["Si", 0.4995, 0.9975, 0.0011], ["Si", 0.6673, 0.3302, 0.0003], ["Si", 0.8345, 0.667, 0.0002], ["Si", 0.8306, 0.1617, 0.0006], ["C", 0.1623, 0.6629, 0.0134], ["C", 0.3322, 0.998, 0.0131], ["C", 0.1664, 0.1643, 0.0129], ["C", 0.3344, 0.502, 0.0135], ["C", 0.4989, 0.8312, 0.0139], ["C", 0.5006, 0.3312, 0.0138], ["C", 0.6667, 0.6662, 0.0139], ["C", 0.8343, 0.9978, 0.0134], ["C", 0.6659, 0.1646, 0.0143], ["C", 0.8325, 0.4982, 0.0136], ["C", 0.0005, 0.8332, 0.0135], ["C", 0.0001, 0.3292, 0.0132], ["Si", 0.1654, 0.6658, 0.0545], ["Si", 0.3329, 0.9998, 0.0545], ["Si", 0.1662, 0.1657, 0.0543], ["Si", 0.3336, 0.5008, 0.0546], ["Si", 0.4997, 0.8327, 0.0548], ["Si", 0.5001, 0.3326, 0.0548], ["Si", 0.6666, 0.6668, 0.0548], ["Si", 0.834, 0.9997, 0.0545], ["Si", 0.6664, 0.1664, 0.055], ["Si", 0.8332, 0.4998, 0.0546], ["Si", 0.0002, 0.8335, 0.0545], ["Si", 0.0001, 0.3324, 0.0546], ["C", 0.1667, 0.5, 0.0683], ["C", 0.3333, 0.8333, 0.0683], ["C", 0.1667, 1.0, 0.0683], ["C", 0.3333, 0.3333, 0.0683], ["C", 0.5, 0.6667, 0.0683], ["C", 0.5, 0.1667, 0.0683], ["C", 0.6667, 0.5, 0.0683], ["C", 0.8333, 0.8333, 0.0683], ["C", 0.6667, 1.0, 0.0683], ["C", 0.8333, 0.3333, 0.0683], ["C", 0.0, 0.6667, 0.0683], ["C", 0.0, 0.1667, 0.0683], ["Si", 0.1667, 0.5, 0.1095], ["Si", 0.3333, 0.8333, 0.1095], ["Si", 0.1667, 1.0, 0.1095], ["Si", 0.3333, 0.3333, 0.1095], ["Si", 0.5, 0.6667, 0.1095], ["Si", 0.5, 0.1667, 0.1095], ["Si", 0.6667, 0.5, 0.1095], ["Si", 0.8333, 0.8333, 0.1095], ["Si", 0.6667, 1.0, 0.1095], ["Si", 0.8333, 0.3333, 0.1095], ["Si", 0.0, 0.6667, 0.1095], ["Si", 0.0, 0.1667, 0.1095], ["C", 0.1667, 0.6667, 0.1232], ["C", 0.3333, 0.0, 0.1232], ["C", 0.1667, 0.1667, 0.1232], ["C", 0.3333, 0.5, 0.1232], ["C", 0.5, 0.8333, 0.1232], ["C", 0.5, 0.3333, 0.1232], ["C", 0.6667, 0.6667, 0.1232], ["C", 0.8333, 0.0, 0.1232], ["C", 0.6667, 0.1667, 0.1232], ["C", 0.8333, 0.5, 0.1232], ["C", 0.0, 0.8333, 0.1232], ["C", 0.0, 0.3333, 0.1232], ["Si", 0.1667, 0.6667, 0.1643], ["Si", 0.3333, 0.0, 0.1643], ["Si", 0.1667, 0.1667, 0.1643], ["Si", 0.3333, 0.5, 0.1643], ["Si", 0.5, 0.8333, 0.1643], ["Si", 0.5, 0.3333, 0.1643], ["Si", 0.6667, 0.6667, 0.1643], ["Si", 0.8333, 0.0, 0.1643], ["Si", 0.6667, 0.1667, 0.1643], ["Si", 0.8333, 0.5, 0.1643], ["Si", 0.0, 0.8333, 0.1643], ["Si", 0.0, 0.3333, 0.1643], ["C", 1.0, 0.5, 0.1779], ["C", 0.1667, 0.8333, 0.1779], ["C", 0.0, 0.0, 0.1779], ["C", 0.1667, 0.3333, 0.1779], ["C", 0.3333, 0.6667, 0.1779], ["C", 0.3333, 0.1667, 0.1779], ["C", 0.5, 0.5, 0.1779], ["C", 0.6667, 0.8333, 0.1779], ["C", 0.5, 1.0, 0.1779], ["C", 0.6667, 0.3333, 0.1779], ["C", 0.8333, 0.6667, 0.1779], ["C", 0.8333, 0.1667, 0.1779], ["Si", 1.0, 0.5, 0.219], ["Si", 0.1667, 0.8333, 0.219], ["Si", 0.0, 0.0, 0.219], ["Si", 0.1667, 0.3333, 0.219], ["Si", 0.3333, 0.6667, 0.219], ["Si", 0.3333, 0.1667, 0.219], ["Si", 0.5, 0.5, 0.219], ["Si", 0.6667, 0.8333, 0.219], ["Si", 0.5, 1.0, 0.219], ["Si", 0.6667, 0.3333, 0.219], ["Si", 0.8333, 0.6667, 0.219], ["Si", 0.8333, 0.1667, 0.219], ["C", 0.1667, 0.6667, 0.2328], ["C", 0.3333, 0.0, 0.2328], ["C", 0.1667, 0.1667, 0.2328], ["C", 0.3333, 0.5, 0.2328], ["C", 0.5, 0.8333, 0.2328], ["C", 0.5, 0.3333, 0.2328], ["C", 0.6667, 0.6667, 0.2328], ["C", 0.8333, 0.0, 0.2328], ["C", 0.6667, 0.1667, 0.2328], ["C", 0.8333, 0.5, 0.2328], ["C", 0.0, 0.8333, 0.2328], ["C", 0.0, 0.3333, 0.2328], ["H", 0.1667, 0.6667, 0.256], ["H", 0.3333, 0.0, 0.256], ["H", 0.1667, 0.1667, 0.256], ["H", 0.3333, 0.5, 0.256], ["H", 0.5, 0.8333, 0.256], ["H", 0.5, 0.3333, 0.256], ["H", 0.6667, 0.6667, 0.256], ["H", 0.8333, 0.0, 0.256], ["H", 0.6667, 0.1667, 0.256], ["H", 0.8333, 0.5, 0.256], ["H", 0.0, 0.8333, 0.256], ["H", 0.0, 0.3333, 0.256], ["O", 0.6941, 0.2372, 0.691], ["O", 0.5038, 0.9953, 0.9651], ["Mg", 0.6621, 0.4888, 0.6502], ["Nb", 0.9108, 0.3475, 0.8051], ["Mg", 0.6621, 0.3958, 0.7101], ["O", 0.0177, 0.5257, 0.7854], ["Nb", 0.9991, 0.1047, 0.9024], ["O", 0.0002, 0.9874, 0.9623], ["Nb", 0.1393, 0.3422, 0.8446], ["Mg", 0.8337, 0.8193, 0.9384], ["Mg", 0.4149, 0.6585, 0.8844], ["Nb", 0.9903, 0.6613, 0.6622], ["O", 0.9735, 0.2725, 0.9157], ["O", 0.8157, 0.5467, 0.6806], ["O", 0.7347, 0.3244, 0.8038], ["O", 0.5433, 0.4121, 0.741], ["O", 0.8213, 0.1332, 0.7338], ["Mg", 0.7773, 0.9319, 0.7254], ["O", 0.2972, 0.7495, 0.8043], ["O", 0.9983, 0.0382, 0.7354], ["O", 0.0026, 0.1516, 0.8642], ["O", 0.5049, 0.49, 0.9656], ["O", 0.7969, 0.9773, 0.9162], ["O", 0.3881, 0.5626, 0.7676], ["Nb", 0.2812, 0.8458, 0.84], ["O", 0.1751, 0.3466, 0.6316], ["O", 0.3189, 0.0065, 0.6838], ["O", 0.2365, 0.4882, 0.8677], ["O", 0.995, 0.0096, 0.6327], ["O", 0.9588, 0.3759, 0.845], ["O", 0.6701, 0.8426, 0.9647], ["O", 0.6717, 0.3266, 0.964], ["O", 0.5346, 0.5821, 0.8653], ["O", 0.6656, 0.3332, 0.6302], ["Mg", 0.1715, 0.0059, 0.9393], ["O", 0.6664, 0.1497, 0.9208], ["O", 0.3082, 0.4932, 0.6817], ["Mg", 0.8234, 0.847, 0.6561], ["O", 0.978, 0.466, 0.9645], ["O", 0.8356, 0.1693, 0.6319], ["O", 0.8292, 0.6688, 0.9652], ["O", 0.0817, 0.3664, 0.7366], ["O", 0.7818, 0.5434, 0.858], ["O", 0.4892, 0.4851, 0.631], ["Mg", 0.9912, 0.6154, 0.7504], ["O", 0.5207, 0.9953, 0.6332], ["Nb", 0.3429, 0.3707, 0.9374], ["Nb", 0.8669, 0.2905, 0.7111], ["O", 0.1653, 0.832, 0.9639], ["O", 0.1965, 0.345, 0.9651], ["Nb", 0.7929, 0.7568, 0.788], ["O", 0.3647, 0.5167, 0.9165], ["O", 0.3392, 0.1711, 0.9634], ["O", 0.3887, 0.8072, 0.8632], ["O", 0.8536, 0.4372, 0.7309], ["O", 0.4582, 0.2899, 0.8008], ["O", 0.3247, 0.9765, 0.9202], ["Mg", 0.6709, 0.1773, 0.6506], ["O", 0.085, 0.7218, 0.8506], ["O", 0.7061, 0.8801, 0.6852], ["Nb", 0.0468, 0.196, 0.7564], ["O", 0.1541, 0.8395, 0.6327], ["Nb", 0.3467, 0.3625, 0.6629], ["Mg", 0.6576, 0.4331, 0.8232], ["O", 0.1673, 0.4289, 0.8065], ["Nb", 0.2372, 0.5968, 0.7797], ["Mg", 0.1974, 0.5352, 0.7117], ["Nb", 0.1921, 0.0097, 0.6618], ["Mg", 0.9689, 0.5468, 0.8761], ["Nb", 0.2807, 0.7906, 0.9337], ["O", 0.005, 0.5276, 0.6316], ["O", 0.324, 0.1692, 0.6323], ["Mg", 0.1666, 0.5142, 0.6525], ["O", 0.0019, 0.3321, 0.6806], ["O", 0.2209, 0.9978, 0.8544], ["Mg", 0.537, 0.8341, 0.6547], ["O", 0.8119, 0.1526, 0.965], ["O", 0.7278, 0.8496, 0.7648], ["O", 0.6702, 0.8188, 0.6293], ["O", 0.1821, 0.182, 0.6763], ["O", 0.4788, 0.8259, 0.9174], ["O", 0.1977, 0.6568, 0.7441], ["O", 0.5072, 0.3808, 0.681], ["Nb", 0.3742, 0.1708, 0.8363], ["O", 0.5114, 0.3564, 0.9173], ["O", 0.1204, 0.6307, 0.6831], ["Nb", 0.4485, 0.4153, 0.7724], ["Nb", 0.6285, 0.5067, 0.884], ["O", 0.0073, 0.8426, 0.6764], ["Mg", 0.4947, 0.1656, 0.9369], ["Nb", 0.857, 0.3268, 0.9359], ["O", 0.6267, 0.5636, 0.796], ["Nb", 0.6406, 0.9721, 0.9369], ["O", 0.3169, 0.6818, 0.9645], ["O", 0.4152, 0.0312, 0.8206], ["O", 0.8295, 0.447, 0.9112], ["O", 0.5271, 0.3025, 0.8584], ["O", 0.9116, 0.7254, 0.7646], ["O", 0.1941, 0.1935, 0.9161], ["Mg", 0.6843, 0.501, 0.9444], ["O", 0.8904, 0.8457, 0.8218], ["O", 0.7177, 0.6451, 0.9127], ["O", 0.1489, 0.6637, 0.909], ["O", 0.9963, 0.9237, 0.9011], ["Mg", 0.0039, 0.8586, 0.857], ["O", 0.3419, 0.6751, 0.6327], ["O", 0.2435, 0.2652, 0.7659], ["Mg", 0.0037, 0.1864, 0.6536], ["O", 0.2475, 0.2535, 0.8352], ["O", 0.8296, 0.6679, 0.6314], ["O", 0.9294, 0.1894, 0.7901]]}, "definitions": "The barrier for holes is the channel's valence edge less the insulator's, and that for electrons is the insulator's conduction edge less the channel's. By our own rule, the glass's valence edge passes over one filled level for every 20 anions, which in oxides usually puts it 0.2 to 0.7 eV under the highest, and with nitrogen can put it further. Its conduction edge passes over up to as many empty levels that are spread over fewer than ten atoms.", "run_times": ["r²SCAN and HSE06 on the channel's crystal (8 atoms): 8 s on 16 vCPUs (Intel Xeon).", "melt, quench and vibrations of the glass with PET-MAD, 6 runs (110 atoms): 2,274 to 3,875 s each on 4 vCPUs (AMD EPYC).", "r²SCAN relaxation of the glass in the DFT code, 6 runs (110 atoms): 249 to 923 s each on 16 vCPUs (AMD EPYC, Intel Xeon).", "levels of the glass in the DFT code, once with HSE06 and twice with dielectric-dependent PBE0, 6 runs (110 atoms): 264 to 522 s each on 16 vCPUs (AMD EPYC, Intel Xeon).", "melt and quench of the insulator on the channel with PET-MAD, 10 runs (279 atoms): 679 to 2,061 s each on 16 vCPUs (AMD EPYC, Intel Xeon).", "r²SCAN relaxation of the stack in the DFT code, 10 runs (375 atoms): 231 to 369 s each on 16 vCPUs (AMD EPYC, Intel Xeon)."]}